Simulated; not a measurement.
{"formula": "ScTi4Rh5", "space_group": "P4/mmm", "property": "electric field gradients and quadrupole couplings", "method": {"name": "r²SCAN", "program": "dft", "known_error": "In our tests on 74 crystals, 83 quadrupole couplings of various elements lay typically 10% from the measured ones, and within 25% four times in five, though small ones can be far off."}, "notes": ["The gradients are for atoms at rest. Vzz is the tensor's principal value of largest size. A coupling is the size of eQVzz/h, for the isotope's tabulated quadrupole moment Q (Stone, IAEA, INDC(NDS)-0833, 2021). A site's number counts its element's sites in the structure's order."], "caution": "Some of these results are doubtful; see the notes after them.", "structure": {"cell": {"a": 3.028, "c": 16.516}, "sites": [["Sc", "1a", 0, 0, 0], ["Ti", "2g", 0, 0, 0.2058], ["Ti", "2g", 0, 0, 0.4023], ["Rh", "1d", 0.5, 0.5, 0.5], ["Rh", "2h", 0.5, 0.5, 0.1147], ["Rh", "2h", 0.5, 0.5, 0.3061]], "relaxed_in": "r²SCAN", "starting_structure": "a calculated one from the Alexandria database"}, "values": {"sites": {"Sc": {"Vzz_1e21_V_per_m2": -2.72, "asymmetry": 0.0, "Vzz_axis": "along c", "isotope": "45Sc", "quadrupole_coupling_size_MHz": 14.5, "highest_NQR_line_MHz": 3.11}, "Ti1": {"Vzz_1e21_V_per_m2": -0.06, "asymmetry": 0.0, "isotope": "49Ti", "quadrupole_coupling_size_MHz": 0.336, "highest_NQR_line_MHz": 0.072}, "Ti2": {"Vzz_1e21_V_per_m2": 0.06, "asymmetry": 0.0, "isotope": "49Ti", "quadrupole_coupling_size_MHz": 0.351, "highest_NQR_line_MHz": 0.075}, "Rh1": {"Vzz_1e21_V_per_m2": 0.91, "asymmetry": 0.0}, "Rh2": {"Vzz_1e21_V_per_m2": 1.77, "asymmetry": 0.0}, "Rh3": {"Vzz_1e21_V_per_m2": 0.56, "asymmetry": 0.0}}}, "ground_state": {"method": "r²SCAN", "program": "dft", "energy_above_hull_meV_per_atom": 26, "magnetic_order": "none"}, "notes_on_the_results": {"notes": ["At Ti1, Ti2, Rh1, Rh2 and Rh3, a coarser mesh of k-points may change the gradient by up to a quarter, or by 0.04 × 10²¹ V/m² where it is small."]}, "run_times": {"this_property": ["r²SCAN single point with electric field gradients, 2 runs (10 atoms): 18 s (1,350 k-points) and 24 s (2,646 k-points) on 16 vCPUs (AMD EPYC)."]}}